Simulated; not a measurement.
{"property": "core-level binding energies and their shifts (XPS)", "surface": "bare cubic TaN(100), distorted", "species": "AlMe2Cl (chlorodimethylaluminium), adsorbed whole. Its Cl is bonded to 1 Ta of the surface; its Al is bonded to 1 N of the surface; 1 of its C is bonded to 1 Ta of the surface.", "series": ["Core levels after adsorption of the methylaluminium chlorides on bare cubic TaN(100), distorted, changing the number of Cl", "Core levels after adsorption of compounds of Al on bare cubic TaN(100), distorted, changing the ligands", "Core levels after adsorption of AlMe2Cl on the bare (100) faces of cubic nitrides and carbides, changing the compound"], "slab": "The slab was cut from the bulk crystal, with 3 atomic layers. The lowest is held at the bulk's places. The best arrangements from annealing with the learned potential PET-MAD-S were at most 0.01 eV lower in DFT. Here its cell has 48 Ta, 48 N, Al, 2 C, 6 H and Cl in all, on 1.54 nm², which makes 0.65 of the added species per nm². Real cubic TaN has vacancies. This perfect, thin slab distorts, which lifts one top N in four and lowers the energy by about 0.17 eV for each top Ta. That pattern is this cell's, not a measured one, and an adsorbate can change it. The clean face is metastable, as a rearranged form of a slab of 64 atoms lies about 0.9 eV lower in r²SCAN+rVV10.", "definition": "A binding energy is the energy that takes one electron out of that atom's core shell, with the other electrons relaxed and the nuclei held, as in the main line of an X-ray photoelectron spectrum (XPS). It counts from the Fermi level. For a shift from a gas, the clean face's work function is added. A shift is this line less the other, so that a positive one is a higher binding energy. Its initial-state part is the change in the depth of the shell's Kohn–Sham level without a hole, and its final-state part is the rest, which is negative where the hole is better screened. Satellites, multiplets and vibrations are left out.", "method": "Plane-wave PAW DFT in VASP 6.6.1, in r²SCAN, RPBE and PBEsol, all on that one structure, with a cutoff of 450 eV, real-space projectors, Gaussian smearing of 0.15 eV, a Γ-centred 3×3 mesh, and the Coulomb kernel cut off across the vacuum. The PAW files are Ta_pv, N_GW, Al_GW, C, H and Cl_GW. Each energy is the difference of two self-consistent total energies, with and without the hole (ΔSCF). The hole is spherical and has no spin, and the rest of the core is frozen. The runs have no spin. The electron goes to the Fermi level. Our own classical correction, for a charge and its mirror image with the calculated dipole, takes out the repulsion of the hole's periodic images. Charges are Bader's, from critic2, and count the hole's own. They're only a rough guide to a shift, since a hole makes its atom's basin swell, and the border between two atoms of one element moves easily. So a species' gain of Bader electrons overstates what the hole draws from the slab, most of all where its atom is bonded to the surface. A bond here is a distance within about 0.4 Å of the sum of two covalent radii.", "scale": "The calculation gives only differences, so each functional is made to match one measured line of each element, which no shift depends on: Al 2p3/2 at 72.7 eV from the Fermi level in aluminium (as given by Preobrajenski et al., 2021); Cl 2p3/2 at 207.39 eV in HCl gas (as given by Beach, 1985); C 1s at 290.84 eV in CH4 gas (as given by Wang and Chong, 2025); Ta 4f7/2 at 21.6 eV from the Fermi level in tantalum (as given by the X-Ray Data Booklet); N 1s at 405.52 eV in NH3 gas (as given by Jana and Herbert, 2023).", "known_errors": "Our lab check was on faces of metals, clean and with atoms or small molecules. r²SCAN missed 19 measured shifts of the substrate's own top atoms by 0.07 eV on average, or 20% of their mean size (RPBE by 0.06 eV and PBEsol by 0.06 eV), and by 0.1 at most, and had the right sign in 15 of the 15 of 0.2 eV or more. It missed 34 binding energies by 0.20 eV on average, or 0.05% (RPBE by 0.26 eV and PBEsol by 0.27 eV), and by 0.7 at most. In a change of those from one species or surface to another it missed by 0.29 eV, or 23% of the changes' mean size. That met our own marks. It had no case like this one, with such a species on this sort of substrate, so these values' errors may be larger. The scale of Al and Ta is set in a metallic crystal, and carries over to other materials less well. On such scales r²SCAN's binding energies of gases were off from measurements by -0.1 to +0.1 eV for Sn, -1.2 to -0.3 eV for Ti, -1.1 to -0.3 eV for Cr, +0.3 to +0.4 eV for Fe and +0.2 to +0.9 eV for Co (at most 0.3%), and no other element was tested. A distance between such a line and another element's has that error too, and shifts between like compounds should be surer. On the molecules by which we chose the PAW files, r²SCAN's shifts differed on average from those of all-electron PySCF, whose whole core relaxes, by 0.15 eV for Al (6%; 6 molecules; 0.09 eV in the final-state part alone), 0.09 eV for Cl (3%; 7 molecules; 0.03 eV in the final-state part alone), 0.05 eV for C (1%; 10 molecules; 0.03 eV in the final-state part alone), 0.19 eV for Ta (6%; 3 molecules; 0.07 eV in the final-state part alone) and 0.04 eV for N (1%; 8 molecules; 0.02 eV in the final-state part alone). In tests on Al, Cu or Ru, a line moved by 0.02 eV on average and 0.07 at most with the holes twice as far apart, at the same coverage (6 holes, in PBEsol); by 0.01 eV on average and 0.02 at most with a finer k-mesh (6 holes, in PBEsol); by 0.04 eV on average and 0.14 at most with a cutoff of 600 eV and exact projectors (6 holes, in r²SCAN). At the top of a tall species the holes' distance moved one by 0.11 eV. No thicker slab of a metal was tested. No shift of a surface species from a free molecule was checked against measurements, and such a one also has the error of the face's vacuum level. The lines are for this coverage, and include the field of the species in the other cells. In three PBEsol tests outside metals, a quarter of the coverage moved a line by 0.14 to 0.37 eV, or 14 to 27% of the species' change to the vacuum level. A line also depends on its structure: bonds 0.02 Å shorter moved one molecule's Hf 4f by 0.22 eV.", "substrate": {"about": "Its own lines are of a hole in a supercell of 128 atoms of the bulk crystal, at the slab's calculated lattice. The scales' crystals have lattices of their own, so even a pure metal's line can differ a little from the one that sets its scale.", "doubt": "Ta's levels in the clean slab's middle lie 0.8 eV higher than the bulk's, from the Fermi level in r²SCAN. So the slab is probably too thin, or too distorted, and its lines and shifts may be off by as much.", "binding_energy_eV": {"Ta 4f7/2": {"r²SCAN": 24.02, "RPBE": 23.92, "PBEsol": 23.89}, "N 1s": {"r²SCAN": 398.42, "RPBE": 398.45, "PBEsol": 398.64}}, "clean_face's_work_function_eV": {"r²SCAN": 3.28, "RPBE": 3.18, "PBEsol": 3.49}, "work_function_with_the_species_in_r²SCAN_eV": 3.36}, "lines": [{"line": "Al 2p3/2", "atom": "Al1", "which_is": "Al in AlMe2Cl, bonded to 2 C and Cl, and to N of the surface", "atoms_like_it_with_itself": 1, "bond_lengths_ang": {"C": [1.94, 2.01], "Cl": [2.27], "surface N": [1.86]}, "height_over_the_clean_face's_outermost_heavy_atom_ang": 2.0, "binding_energy_eV": {"r²SCAN": 74.23, "RPBE": 74.16, "PBEsol": 73.99}, "shifts": [{"from": "free AlMe2Cl's Al bonded to 2 C and Cl", "eV": {"r²SCAN": -2.94, "RPBE": -3.0, "PBEsol": -2.89}, "initial-state_part_in_r²SCAN_eV": -0.59, "final-state_part_in_r²SCAN_eV": -2.35}], "in_r²SCAN": {"bader_charge_without_and_with_the_hole_e": [2.33, 2.41], "species'_gain_of_bader_electrons_with_the_hole": 0.49, "correction_for_the_hole's_images_already_included_eV": -0.04}}, {"line": "Cl 2p3/2", "atom": "Cl2", "which_is": "Cl in AlMe2Cl, bonded to Al, and to Ta of the surface", "atoms_like_it_with_itself": 1, "bond_lengths_ang": {"Al": [2.27], "surface Ta": [2.61]}, "height_over_the_clean_face's_outermost_heavy_atom_ang": 2.0, "binding_energy_eV": {"r²SCAN": 200.28, "RPBE": 200.22, "PBEsol": 200.15}, "shifts": [{"from": "free AlMe2Cl's Cl bonded to Al", "eV": {"r²SCAN": -1.79, "RPBE": -1.88, "PBEsol": -1.73}, "initial-state_part_in_r²SCAN_eV": 0.5, "final-state_part_in_r²SCAN_eV": -2.29}], "in_r²SCAN": {"bader_charge_without_and_with_the_hole_e": [-0.79, -0.08], "species'_gain_of_bader_electrons_with_the_hole": 0.31, "correction_for_the_hole's_images_already_included_eV": -0.04}}, {"line": "C 1s", "atom": "C3", "which_is": "C in AlMe2Cl, bonded to 3 H and Al, and to Ta of the surface", "atoms_like_it_with_itself": 1, "bond_lengths_ang": {"H": [1.1, 1.1, 1.1], "Al": [2.01], "surface Ta": [2.61]}, "height_over_the_clean_face's_outermost_heavy_atom_ang": 2.0, "binding_energy_eV": {"r²SCAN": 284.65, "RPBE": 284.63, "PBEsol": 284.59}, "shifts": [{"from": "free AlMe2Cl's C bonded to 3 H and Al", "eV": {"r²SCAN": -1.98, "RPBE": -2.07, "PBEsol": -1.92}, "initial-state_part_in_r²SCAN_eV": 0.31, "final-state_part_in_r²SCAN_eV": -2.29}], "in_r²SCAN": {"bader_charge_without_and_with_the_hole_e": [-0.76, -1.42], "species'_gain_of_bader_electrons_with_the_hole": 0.35, "correction_for_the_hole's_images_already_included_eV": -0.03}}, {"line": "C 1s", "atom": "C4", "which_is": "C in AlMe2Cl, bonded to 3 H and Al", "atoms_like_it_with_itself": 1, "bond_lengths_ang": {"H": [1.09, 1.09, 1.1], "Al": [1.94]}, "height_over_the_clean_face's_outermost_heavy_atom_ang": 3.5, "doubt": "With a hole in every cell the work function is under 2 eV, so the species probably draws too many electrons. In one such test, putting the holes twice as far apart cut those by 30%, and the line by 0.11 eV.", "binding_energy_eV": {"r²SCAN": 284.62, "RPBE": 284.63, "PBEsol": 284.54}, "shifts": [{"from": "free AlMe2Cl's C bonded to 3 H and Al", "eV": {"r²SCAN": -2.0, "RPBE": -2.07, "PBEsol": -1.96}, "initial-state_part_in_r²SCAN_eV": -0.45, "final-state_part_in_r²SCAN_eV": -1.55}], "in_r²SCAN": {"bader_charge_without_and_with_the_hole_e": [-0.68, -1.38], "species'_gain_of_bader_electrons_with_the_hole": 0.36, "correction_for_the_hole's_images_already_included_eV": -0.12}}, {"line": "Ta 4f7/2", "atom": "Ta5", "which_is": "surface Ta bonded to 5 N, and to C of the species", "atoms_like_it_with_itself": 1, "bond_lengths_ang": {"N": [2.23, 2.23, 2.27, 2.31, 2.35], "species C": [2.61]}, "height_over_the_clean_face's_outermost_heavy_atom_ang": -0.6, "binding_energy_eV": {"r²SCAN": 23.88, "RPBE": 23.74, "PBEsol": 23.72}, "shifts": [{"from": "the substrate's own line", "eV": {"r²SCAN": -0.14, "RPBE": -0.17, "PBEsol": -0.17}, "initial-state_part_in_r²SCAN_eV": -0.23, "final-state_part_in_r²SCAN_eV": 0.09}], "in_r²SCAN": {"bader_charge_without_and_with_the_hole_e": [1.71, 1.2], "correction_for_the_hole's_images_already_included_eV": 0.0}}, {"line": "N 1s", "atom": "N6", "which_is": "surface N bonded to 4 Ta, and to Al of the species", "atoms_like_it_with_itself": 1, "bond_lengths_ang": {"Ta": [2.14, 2.16, 2.31, 2.33], "species Al": [1.86]}, "height_over_the_clean_face's_outermost_heavy_atom_ang": 0.2, "binding_energy_eV": {"r²SCAN": 397.78, "RPBE": 397.82, "PBEsol": 397.99}, "shifts": [{"from": "the substrate's own line", "eV": {"r²SCAN": -0.65, "RPBE": -0.63, "PBEsol": -0.65}, "initial-state_part_in_r²SCAN_eV": -0.86, "final-state_part_in_r²SCAN_eV": 0.21}], "in_r²SCAN": {"bader_charge_without_and_with_the_hole_e": [-1.85, -1.53], "correction_for_the_hole's_images_already_included_eV": 0.0}}, {"line": "Ta 4f7/2", "atom": "Ta7", "which_is": "surface Ta bonded to 5 N, and to Cl of the species", "atoms_like_it_with_itself": 1, "bond_lengths_ang": {"N": [2.22, 2.23, 2.28, 2.31, 2.33], "species Cl": [2.61]}, "height_over_the_clean_face's_outermost_heavy_atom_ang": -0.6, "binding_energy_eV": {"r²SCAN": 23.91, "RPBE": 23.78, "PBEsol": 23.75}, "shifts": [{"from": "the substrate's own line", "eV": {"r²SCAN": -0.11, "RPBE": -0.14, "PBEsol": -0.14}, "initial-state_part_in_r²SCAN_eV": -0.21, "final-state_part_in_r²SCAN_eV": 0.1}], "in_r²SCAN": {"bader_charge_without_and_with_the_hole_e": [1.74, 1.23], "correction_for_the_hole's_images_already_included_eV": 0.0}}], "agreement_of_the_functionals": {"shifts_whose_sign_they_agree_on": 7, "shifts_whose_sign_they_disagree_on": 0, "their_mean_span": "0.08 eV, or 6% of the shifts' mean size"}, "clean_face's_top_atoms'_binding_energies_in_r²SCAN_eV": ["N bonded to 5 Ta, 0.0 Å deep: 397.65", "Ta bonded to 5 N, 0.7 Å deep: 23.85", "N bonded to 5 Ta, 0.6 Å deep: 397.33"], "structure": {"about": "In Å, with z along the outward normal. The atoms with lines are numbered, and the rest of the species and the slab's nearest atoms follow.", "cell_ang": [[12.409, 0.0, 0.0], [0.0, 12.409, 0.0], [0.0, 0.0, 20.0]], "atoms": ["Al1 0.00 0.00 0.00", "Cl2 -1.31 1.85 -0.03", "C3 -1.24 -1.58 -0.02", "C4 1.20 -0.01 1.53", "Ta5 -0.96 -1.27 -2.60", "N6 0.61 0.20 -1.75", "Ta7 -0.98 1.67 -2.61", "H 1.82 0.90 1.56", "H 1.89 -0.86 1.49", "H 0.66 -0.06 2.48", "H -1.95 -2.10 -0.68", "H -1.92 -1.17 0.75", "H -0.65 -2.38 0.44", "Ta 1.90 1.63 -2.69", "Ta 1.90 -1.26 -2.69", "N -2.63 -2.92 -2.61", "N -1.15 1.56 -4.82", "N -1.15 -1.18 -4.82", "N 0.52 3.31 -2.40", "N 0.51 -2.93 -2.39", "N -2.71 0.18 -2.58", "N -2.62 3.29 -2.61", "Ta 0.50 0.19 -4.68", "Ta 0.30 3.28 -4.72", "Ta 0.30 -2.90 -4.71", "Ta -2.42 3.29 -4.76", "N 3.57 0.19 -2.57", "Ta -2.42 -2.92 -4.76", "Ta -2.86 0.19 -4.75", "Ta -4.33 -1.43 -2.71", "Ta -0.97 4.93 -2.70", "Ta -0.97 -4.56 -2.70", "Ta -4.32 1.81 -2.70"]}, "run_times": ["the ground state of a slab in VASP, in PBEsol and then RPBE and then r²SCAN (106 atoms): 2,205 s on 16 vCPUs (AMD EPYC).", "a core hole of a slab in VASP, in PBEsol and then RPBE and then r²SCAN, 7 runs (106 atoms): 2,074 to 3,579 s each on 16 vCPUs (AMD EPYC, Intel Xeon)."]}